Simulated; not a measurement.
{"material": "amorphous Hf₀.₉B₀.₁O₁.₉₅ on monolayer MoS₂", "family": "amorphous insulators on monolayer channels", "design": {"channel": "MoS2", "host": "Hf", "guest": "B", "share": 0.1, "nitrogen": 0}, "what": "one periodic stack of amorphous Hf₀.₉B₀.₁O₁.₉₅ and monolayer MoS₂, with two interfaces", "formula": "Hf34Mo12B4H8O78S24", "method": "A stack is periodic, with one perfect trigonal prismatic sheet of 12 formula units between the two faces of a film of the insulator. The film was melted and quenched alone by the learned potential PET-MAD, with every mass set to 25 u, and four hydrogens on each face, which extra anions balance (two H₂O in an oxide). Restraints kept it within 21 Å, the anions apart, and each hydrogen on an anion near its face. That potential, with D3's dispersion, laid the sheet on the film and set the stack's height. Then r²SCAN+rVV10 relaxed its atoms for up to about eight steps at Γ, and r²SCAN at one other k-point lined up the sheet and the film's middle by the potentials at their atoms. The insulator's edges are medians over 6 cells of the glass alone, which PET-MAD quenched and r²SCAN relaxed. They are from PBE0 with 1/ε∞ of exact exchange, in one snapshot of PET-MAD's zero-point and 300 K vibrations. The sheet is cut from the 2H crystal, as r²SCAN+rVV10 relaxes that. Its edges are the free sheet's in HSE06, each moved as spin–orbit coupling moves r²SCAN's. The code is our DFT code, but for the crystal, the spin–orbit shifts and the glass's ε∞, which are VASP's.", "check_against_measurements": {"summary": "This method failed its check, against 20 barriers for holes by photoemission on MoS₂ and WS₂ of one or more layers. A change of insulator was 1.31 eV off (root mean square), where 0.5 was allowed and predicting no change gives 1.28. The values were 1.0 eV off, and the worst, one each of TiO₂ and ZnO, 2.5 eV. Three changes of channel on silica were 0.95 eV off, against 0.57. Six conduction edges by internal photoemission were from 0.4 eV too low to 1.4 eV too high. These figures are from before hydrogen was tethered to the anions in the melt. The channel's gap, which the barrier for electrons subtracts, is unchecked, as are the density, the permittivity and the bonds.", "properties": {}}, "caveats": ["The barriers rest on the dipoles of the film's faces, which the potential and the assumed amount of hydrogen set, and the standard errors leave that out. The potential feels no long-range field, and nothing keeps a film unpolarised. So a stack's barriers are for the film's middle, between faces whose own can differ by 2 eV. An insulator that is grown on a sheet may meet it quite differently, and its screening of the sheet's gap isn't included.", "A stack has a gap if r²SCAN gives it over 0.3 eV at its one k-point. The others are averaged in, and the mean is unsound if they are the majority.", "By our own rule, a cell is partly crystallised if its cations' strongest Bragg peak is over half a perfect crystal's. Glassy ones have 0.15 to 0.4 of it, and some lie between.", "The hybrid's gaps of these glasses can miss those of real films by about 2 eV either way. Silica's is 9.9 eV against a measured 8.9 (Afanas'ev and Stesmans, 2000).", "The quick quench leaves defects in some films, such as molecules of water, or silicon with under four anions."], "against_photoemission": "This very pair wasn't compared. In the check's HfO₂ on multilayer MoS₂, the barrier for holes is 0.19 eV above the median of 2 series of measurements (whose values span 0.2 eV). This design may miss by another amount.", "this_stack": {"electron_barrier_ev": 1.992, "hole_barrier_ev": 2.192, "r2scan_gap_at_one_k_point_ev": 2.114}, "mean_of_all_stacks": {"electron_barrier_ev": 2.226, "hole_barrier_ev": 1.955, "percent_with_a_gap": 100.0}, "partly_crystallised": false, "strongest_bragg_peak_of_the_cations": 0.197, "closest_pair_across_without_hydrogen": {"atoms": "S–O", "angstrom": 3.03}, "hydrogens_on_no_anion": 0, "oxygens_with_two_or_more_hydrogens": 1, "quench_ps": 13.8, "structure_from_learned_potential": {"lattice_angstrom": [[11.0, 0.0, 0.0], [-5.5, 9.526, 0.0], [0.0, 0.0, 23.474]], "sites_fractional": [["Mo", 0.1547, 0.6695, 0.0621], ["S", 0.8208, 0.3354, 0.996], ["S", 0.8229, 0.3388, 0.1287], ["Mo", 0.3226, 0.0032, 0.0631], ["S", 0.9881, 0.6702, 0.9957], ["S", 0.9874, 0.6693, 0.1282], ["Mo", 0.1557, 0.1717, 0.0619], ["S", 0.8215, 0.8369, 0.9964], ["S", 0.8211, 0.8357, 0.1288], ["Mo", 0.3221, 0.5046, 0.061], ["S", 0.9875, 0.1701, 0.9965], ["S", 0.9896, 0.1719, 0.1286], ["Mo", 0.4871, 0.835, 0.0634], ["S", 0.1541, 0.5034, 0.9954], ["S", 0.1558, 0.5035, 0.128], ["Mo", 0.4884, 0.3372, 0.0616], ["S", 0.1561, 0.0036, 0.9966], ["S", 0.1538, 0.0031, 0.1279], ["Mo", 0.6547, 0.6699, 0.062], ["S", 0.3218, 0.3371, 0.9947], ["S", 0.323, 0.3407, 0.1268], ["Mo", 0.8216, 0.0033, 0.0632], ["S", 0.4895, 0.6721, 0.9958], ["S", 0.4879, 0.6684, 0.1284], ["Mo", 0.655, 0.1712, 0.0635], ["S", 0.3225, 0.837, 0.9967], ["S", 0.3207, 0.8357, 0.1293], ["Mo", 0.8215, 0.503, 0.0617], ["S", 0.4884, 0.1685, 0.9968], ["S", 0.4884, 0.1719, 0.1293], ["Mo", 0.9873, 0.8356, 0.0622], ["S", 0.655, 0.5036, 0.9954], ["S", 0.6553, 0.5037, 0.1279], ["Mo", 0.9882, 0.3374, 0.0622], ["S", 0.6523, 0.0029, 0.999], ["S", 0.6547, 0.0035, 0.1296], ["Hf", 0.3543, 0.242, 0.3089], ["O", 0.5453, 0.2998, 0.7545], ["O", 0.7652, 0.3077, 0.6818], ["Hf", 0.3582, 0.8771, 0.7693], ["O", 0.7072, 0.3374, 0.3666], ["Hf", 0.1539, 0.0492, 0.425], ["Hf", 0.4761, 0.3667, 0.6886], ["O", 0.5175, 0.042, 0.8053], ["O", 0.6411, 0.8419, 0.4603], ["O", 0.0226, 0.3783, 0.3318], ["O", 0.9074, 0.2764, 0.4286], ["Hf", 0.0213, 0.2234, 0.3743], ["O", 0.8835, 0.596, 0.3383], ["Hf", 0.9068, 0.1521, 0.8367], ["O", 0.0566, 0.9384, 0.353], ["O", 0.8267, 0.8409, 0.542], ["O", 0.9472, 0.7858, 0.7609], ["O", 0.1198, 0.0027, 0.5161], ["O", 0.018, 0.0524, 0.6049], ["O", 0.6858, 0.7024, 0.3811], ["O", 0.4133, 0.1078, 0.327], ["O", 0.1909, 0.8448, 0.8139], ["Hf", 0.9967, 0.8552, 0.5889], ["O", 0.4933, 0.2202, 0.6315], ["O", 0.563, 0.4543, 0.4431], ["O", 0.8303, 0.801, 0.6559], ["Hf", 0.9799, 0.6735, 0.8292], ["Hf", 0.8598, 0.2885, 0.5133], ["O", 0.7484, 0.5494, 0.5337], ["O", 0.4975, 0.3165, 0.5294], ["O", 0.0882, 0.3142, 0.8571], ["O", 0.2903, 0.0192, 0.7301], ["O", 0.1305, 0.5493, 0.5171], ["Hf", 0.837, 0.6371, 0.705], ["O", 0.2154, 0.9657, 0.6308], ["O", 0.7309, 0.1638, 0.2834], ["O", 0.8749, 0.0699, 0.3317], ["O", 0.272, 0.2031, 0.2344], ["O", 0.068, 0.7477, 0.5385], ["B", 0.4732, 0.327, 0.4711], ["O", 0.017, 0.8756, 0.8666], ["O", 0.2048, 0.894, 0.4222], ["Hf", 0.3467, 0.607, 0.5404], ["O", 0.9969, 0.2155, 0.6934], ["O", 0.8138, 0.22, 0.7811], ["O", 0.7214, 0.8757, 0.7553], ["O", 0.7577, 0.9929, 0.6461], ["O", 0.3711, 0.4588, 0.7255], ["O", 0.8738, 0.4204, 0.5787], ["Hf", 0.0577, 0.5889, 0.592], ["O", 0.6618, 0.1987, 0.5416], ["O", 0.7804, 0.5794, 0.8553], ["O", 0.9339, 0.0006, 0.4335], ["O", 0.3942, 0.7122, 0.7761], ["O", 0.1806, 0.7934, 0.2808], ["Hf", 0.0769, 0.7753, 0.3491], ["O", 0.9213, 0.5385, 0.7537], ["Hf", 0.9483, 0.3752, 0.7225], ["Hf", 0.8892, 0.995, 0.703], ["O", 0.9773, 0.6876, 0.6393], ["Hf", 0.622, 0.1679, 0.7395], ["O", 0.1161, 0.2281, 0.4606], ["Hf", 0.6678, 0.3633, 0.5865], ["Hf", 0.677, 0.516, 0.3662], ["O", 0.0871, 0.0076, 0.7039], ["O", 0.2353, 0.2674, 0.5454], ["O", 0.2002, 0.2148, 0.3606], ["O", 0.2767, 0.7007, 0.6011], ["Hf", 0.3879, 0.9058, 0.6266], ["Hf", 0.1285, 0.28, 0.6245], ["O", 0.7808, 0.0727, 0.5087], ["O", 0.3791, 0.7777, 0.4879], ["O", 0.5536, 0.2788, 0.8734], ["O", 0.0448, 0.5622, 0.8685], ["O", 0.5495, 0.6497, 0.5485], ["O", 0.548, 0.0825, 0.4377], ["Hf", 0.9219, 0.4433, 0.3814], ["O", 0.8542, 0.4569, 0.4683], ["O", 0.3094, 0.4596, 0.4815], ["O", 0.5991, 0.9447, 0.3523], ["O", 0.3606, 0.2134, 0.4483], ["Hf", 0.5626, 0.9876, 0.5048], ["Hf", 0.5612, 0.692, 0.7602], ["O", 0.6555, 0.4945, 0.6471], ["Hf", 0.3248, 0.1488, 0.5708], ["Hf", 0.2587, 0.3863, 0.8054], ["O", 0.0014, 0.2613, 0.558], ["O", 0.2862, 0.2386, 0.647], ["O", 0.5101, 0.995, 0.6949], ["Hf", 0.1266, 0.995, 0.7924], ["O", 0.4614, 0.5156, 0.8332], ["O", 0.3887, 0.0018, 0.5505], ["O", 0.8434, 0.661, 0.4482], ["B", 0.8212, 0.5556, 0.4853], ["Hf", 0.583, 0.1172, 0.3572], ["O", 0.2674, 0.7671, 0.6957], ["O", 0.1542, 0.4646, 0.7565], ["O", 0.6501, 0.5671, 0.7499], ["Hf", 0.9608, 0.0698, 0.5195], ["Hf", 0.5981, 0.4417, 0.8273], ["O", 0.9728, 0.0545, 0.7894], ["Hf", 0.187, 0.7401, 0.4738], ["Hf", 0.2859, 0.5901, 0.6897], ["B", 0.2032, 0.0051, 0.6866], ["O", 0.2939, 0.4828, 0.6144], ["Hf", 0.66, 0.8063, 0.6139], ["Hf", 0.74, 0.9052, 0.383], ["O", 0.7933, 0.0036, 0.8888], ["O", 0.5145, 0.7014, 0.6758], ["O", 0.0973, 0.6292, 0.4026], ["B", 0.2262, 0.3241, 0.494], ["Hf", 0.6805, 0.6876, 0.4816], ["O", 0.0795, 0.4712, 0.6549], ["O", 0.2523, 0.2054, 0.8035], ["O", 0.5244, 0.4285, 0.312], ["O", 0.5342, 0.8801, 0.5831], ["H", 0.2052, 0.1178, 0.2158], ["H", 0.2199, 0.7459, 0.2604], ["H", 0.7945, 0.2563, 0.269], ["H", 0.7914, 0.122, 0.2958], ["H", 0.7312, 0.9784, 0.9209], ["H", 0.5197, 0.182, 0.8626], ["H", 0.9337, 0.8775, 0.8782], ["H", 0.0705, 0.491, 0.8729]]}, "structure_after_r2scan": {"lattice_angstrom": [[11.0, 0.0, 0.0], [-5.5, 9.526, 0.0], [0.0, 0.0, 23.474]], "sites_fractional": [["Mo", 0.1172, 0.6655, 0.0574], ["S", 0.7844, 0.3324, 0.9906], ["S", 0.7842, 0.3335, 0.1241], ["Mo", 0.2847, 0.9992, 0.0585], ["S", 0.9513, 0.6668, 0.9908], ["S", 0.9502, 0.6648, 0.124], ["Mo", 0.1179, 0.1669, 0.0581], ["S", 0.7849, 0.8323, 0.9914], ["S", 0.7837, 0.8318, 0.1244], ["Mo", 0.2844, 0.4995, 0.0572], ["S", 0.9511, 0.166, 0.9915], ["S", 0.9507, 0.1662, 0.1246], ["Mo", 0.4499, 0.8317, 0.0579], ["S", 0.1174, 0.4986, 0.9912], ["S", 0.1178, 0.4994, 0.1241], ["Mo", 0.4504, 0.3322, 0.0573], ["S", 0.1187, 0.0004, 0.9921], ["S", 0.1172, 0.9992, 0.1244], ["Mo", 0.6175, 0.6657, 0.0575], ["S", 0.2835, 0.3322, 0.9905], ["S", 0.2851, 0.3347, 0.1236], ["Mo", 0.7845, 0.9991, 0.058], ["S", 0.4511, 0.6664, 0.9908], ["S", 0.4508, 0.6654, 0.1241], ["Mo", 0.6174, 0.1668, 0.0577], ["S", 0.2838, 0.8327, 0.9912], ["S", 0.2835, 0.8312, 0.1245], ["Mo", 0.7841, 0.4992, 0.0569], ["S", 0.4496, 0.1644, 0.9914], ["S", 0.4517, 0.167, 0.1245], ["Mo", 0.9508, 0.8323, 0.058], ["S", 0.6167, 0.4989, 0.9905], ["S", 0.6174, 0.4988, 0.1237], ["Mo", 0.9507, 0.3326, 0.0578], ["S", 0.6163, 0.9991, 0.9923], ["S", 0.6172, 0.9993, 0.1243], ["Hf", 0.3632, 0.233, 0.3093], ["O", 0.5575, 0.3244, 0.7553], ["O", 0.7904, 0.3567, 0.6793], ["Hf", 0.3741, 0.8891, 0.7705], ["O", 0.7192, 0.3304, 0.3671], ["Hf", 0.1583, 0.0429, 0.4282], ["Hf", 0.4809, 0.3764, 0.6877], ["O", 0.5306, 0.0684, 0.7982], ["O", 0.6577, 0.8423, 0.4642], ["O", 0.0375, 0.3769, 0.3332], ["O", 0.9246, 0.2778, 0.4305], ["Hf", 0.0385, 0.2263, 0.3769], ["O", 0.889, 0.5905, 0.3417], ["Hf", 0.8698, 0.1125, 0.8187], ["O", 0.0561, 0.9311, 0.3574], ["O", 0.8437, 0.8408, 0.5462], ["O", 0.9524, 0.7796, 0.7626], ["O", 0.1341, 0.0047, 0.5211], ["O", 0.0321, 0.0536, 0.6098], ["O", 0.6978, 0.6949, 0.3872], ["O", 0.4225, 0.1017, 0.3313], ["O", 0.2011, 0.8443, 0.8135], ["Hf", 0.0118, 0.8538, 0.5944], ["O", 0.5262, 0.2254, 0.6476], ["O", 0.5775, 0.4401, 0.4483], ["O", 0.8412, 0.8, 0.6598], ["Hf", 0.9826, 0.675, 0.8332], ["Hf", 0.875, 0.2905, 0.5158], ["O", 0.771, 0.5516, 0.5378], ["O", 0.5172, 0.3235, 0.5408], ["O", 0.0467, 0.2867, 0.837], ["O", 0.314, 0.031, 0.7289], ["O", 0.1484, 0.5534, 0.5204], ["Hf", 0.8405, 0.6281, 0.7087], ["O", 0.2355, 0.9677, 0.63], ["O", 0.7398, 0.1534, 0.2845], ["O", 0.8888, 0.0702, 0.3375], ["O", 0.2791, 0.1922, 0.235], ["O", 0.0887, 0.7538, 0.5427], ["B", 0.4915, 0.324, 0.4821], ["O", 0.0282, 0.8794, 0.8682], ["O", 0.2102, 0.8908, 0.425], ["Hf", 0.3694, 0.6191, 0.542], ["O", 0.0211, 0.2251, 0.6961], ["O", 0.8053, 0.2163, 0.7661], ["O", 0.74, 0.9293, 0.7536], ["O", 0.7754, 0.993, 0.6384], ["O", 0.3474, 0.4364, 0.7235], ["O", 0.896, 0.4253, 0.579], ["Hf", 0.0746, 0.5926, 0.5956], ["O", 0.68, 0.2035, 0.5472], ["O", 0.7823, 0.5911, 0.8563], ["O", 0.9468, 0.9947, 0.4401], ["O", 0.4204, 0.7307, 0.7785], ["O", 0.1825, 0.797, 0.283], ["Hf", 0.0803, 0.7704, 0.3524], ["O", 0.9278, 0.5383, 0.7607], ["Hf", 0.9663, 0.3876, 0.7276], ["Hf", 0.9163, 0.01, 0.6955], ["O", 0.9866, 0.6839, 0.6435], ["Hf", 0.6198, 0.1851, 0.727], ["O", 0.1286, 0.2295, 0.4625], ["Hf", 0.694, 0.3684, 0.5971], ["Hf", 0.683, 0.5048, 0.3703], ["O", 0.101, 0.9972, 0.7023], ["O", 0.2427, 0.271, 0.5475], ["O", 0.2179, 0.208, 0.3651], ["O", 0.2912, 0.6998, 0.6052], ["Hf", 0.4035, 0.9066, 0.6277], ["Hf", 0.1552, 0.2961, 0.6261], ["O", 0.7968, 0.0756, 0.5104], ["O", 0.3908, 0.7837, 0.488], ["O", 0.566, 0.2861, 0.8723], ["O", 0.04, 0.5565, 0.873], ["O", 0.5669, 0.6455, 0.5491], ["O", 0.57, 0.0885, 0.4404], ["Hf", 0.9339, 0.4398, 0.3825], ["O", 0.8675, 0.4546, 0.4693], ["O", 0.3222, 0.4642, 0.4839], ["O", 0.6123, 0.9395, 0.3566], ["O", 0.3701, 0.203, 0.4667], ["Hf", 0.5798, 0.9916, 0.508], ["Hf", 0.5963, 0.7363, 0.7613], ["O", 0.6588, 0.5079, 0.6474], ["Hf", 0.3315, 0.1436, 0.5649], ["Hf", 0.2487, 0.3758, 0.8034], ["O", 0.0148, 0.2634, 0.5623], ["O", 0.3038, 0.2352, 0.6432], ["O", 0.5309, 0.9938, 0.6923], ["Hf", 0.136, 0.9924, 0.7922], ["O", 0.4413, 0.4954, 0.8376], ["O", 0.4137, 0.0099, 0.5524], ["O", 0.8669, 0.6645, 0.4525], ["B", 0.8401, 0.556, 0.4888], ["Hf", 0.5952, 0.1119, 0.3593], ["O", 0.2819, 0.7752, 0.6979], ["O", 0.1673, 0.4934, 0.7598], ["O", 0.6555, 0.5896, 0.7531], ["Hf", 0.9749, 0.0724, 0.5253], ["Hf", 0.5963, 0.4498, 0.8295], ["O", 0.9797, 0.0377, 0.7846], ["Hf", 0.1958, 0.7351, 0.475], ["Hf", 0.3024, 0.5987, 0.6926], ["B", 0.2242, 0.0096, 0.6855], ["O", 0.3213, 0.4936, 0.6155], ["Hf", 0.6758, 0.7999, 0.6139], ["Hf", 0.7539, 0.9005, 0.3871], ["O", 0.7612, 0.9848, 0.8796], ["O", 0.5334, 0.7086, 0.6801], ["O", 0.1086, 0.6261, 0.4033], ["B", 0.2375, 0.3287, 0.4958], ["Hf", 0.7033, 0.6903, 0.485], ["O", 0.098, 0.4707, 0.6566], ["O", 0.2525, 0.1994, 0.8047], ["O", 0.5313, 0.42, 0.3161], ["O", 0.54, 0.863, 0.5816], ["H", 0.2134, 0.1082, 0.215], ["H", 0.2281, 0.7597, 0.26], ["H", 0.8001, 0.244, 0.2676], ["H", 0.8028, 0.1159, 0.2979], ["H", 0.7024, 0.9822, 0.9107], ["H", 0.5392, 0.195, 0.8555], ["H", 0.9458, 0.8823, 0.8806], ["H", 0.0467, 0.4728, 0.8689]]}, "definitions": "The barrier for holes is the channel's valence edge less the insulator's, and that for electrons is the insulator's conduction edge less the channel's. By our own rule, the glass's valence edge passes over one filled level for every 20 anions, which in oxides usually puts it 0.2 to 0.7 eV under the highest, and with nitrogen can put it further. Its conduction edge passes over up to as many empty levels that are spread over fewer than ten atoms.", "run_times": ["r²SCAN and HSE06 on the channel in our DFT code, 2 runs (3 to 12 atoms): 8 to 30 s each on 16 vCPUs (AMD EPYC, Intel Xeon).", "melt, quench and vibrations of the glass with PET-MAD, 6 runs (103 atoms): 1,745 to 2,161 s each on 4 vCPUs (AMD EPYC).", "r²SCAN relaxation of the glass in our DFT code, 6 runs (103 atoms): 133 to 695 s each on 16 vCPUs (AMD EPYC, Intel Xeon).", "levels of the glass in our DFT code, once with HSE06 and twice with dielectric-dependent PBE0, 6 runs (103 atoms): 471 to 980 s each on 16 vCPUs (AMD EPYC).", "melt and quench of the film with PET-MAD, 16 runs (124 atoms): 748 to 2,413 s each on 4 vCPUs (AMD EPYC, Intel Xeon).", "relaxation of the sheet on the film with PET-MAD and D3, 16 runs (160 atoms): 231 to 644 s each on 4 vCPUs (AMD EPYC, Intel Xeon).", "r²SCAN+rVV10 relaxation of the stack in our DFT code, 15 runs (160 atoms): 90 to 228 s each on 16 vCPUs (AMD EPYC, Intel Xeon).", "r²SCAN+rVV10 relaxation of the stack in our DFT code, with no result as it stopped with an error, 2 runs: 203 s each on 16 vCPUs (Intel Xeon)."]}